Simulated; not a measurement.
{"formula": "Li3Fe2(PO4)3", "space_group": "R-3", "property": "refractive index and optical absorption", "method": {"name": "r²SCAN+U by independent particles, moved to HSE06's gap, without excitons, local fields, phonons or spin–orbit coupling", "program": "dft", "known_error": "We have no test on magnets, and in our tests on 54 other crystals with direct gaps over 1.2 eV, it missed the refractive index measured below the gap by 3% on average."}, "notes": ["In a magnet one shift for all transitions is crude, and those within an ion's own shell, which colour many such crystals, are missing.", "The onsets share the error of HSE06's gap. In our tests on 44 magnetic insulators of 3d metals, HSE06 missed the measured gap, mostly an edge of absorption, by 0.7 eV on average, and was usually too wide.", "Coordinates of k are in the reciprocal axes of the conventional cell.", "The remaining notes are on the crystal's structure and ground state.", "A real form can lie above another if it is made at high pressure or temperature. DFT can also misrank two forms, as r²SCAN puts rutile above anatase, and hcp Co above bcc.", "In our tests on oxides, the gap in r²SCAN with a U missed measured ones by 0.5 eV on average, and was about as often too wide as too narrow.", "r²SCAN+U can choose the wrong magnetic order, or give one to a crystal that really has none."], "caution": "The crystal's structure or ground state is in some doubt; see the notes after the results.", "structure": {"cell": {"a": 8.336, "c": 22.517}, "sites": [["Li", "18f", 0.0206, 0.3825, 0.2147], ["Fe", "6c", 0, 0, 0.151], ["Fe", "6c", 0, 0, 0.3537], ["P", "18f", -0.0004, 0.7086, 0.25], ["O", "18f", 0.0031, 0.1981, 0.6932], ["O", "18f", 0.0506, 0.8362, 0.5882], ["O", "18f", 0.0927, 0.8545, 0.1986], ["O", "18f", 0.0973, 0.8655, 0.8974]], "relaxed_in": "r²SCAN+U (U = 2.5 eV on Fe)", "starting_structure": "a measured one from the Crystallography Open Database"}, "values": {"refractive_index_at_long_wavelengths": 1.72, "electronic_permittivity": 2.97, "refractive_index_at_589_nm": 1.76, "birefringence_at_long_wavelengths": 0.003, "birefringence_at_589_nm": 0.003, "abbe_number": 22, "onset_of_direct_absorption_at_1_per_μm_eV": 3.87, "onset_above_band_gap_eV": 0.17, "onset_of_direct_absorption_at_10_per_μm_eV": 4.16, "direct_absorption_at_589_nm_per_μm": 0, "efficiency_of_an_ideal_solar_cell_0.5_μm_thick_by_direct_absorption_percent": 0.1}, "ground_state": {"method": "r²SCAN+U", "program": "dft", "energy_above_hull_meV_per_atom": 6, "magnetic_order": "ferrimagnetic"}, "notes_on_the_results": {"notes": ["Every transition is moved up by 1.10 eV, which makes the least direct gap 3.85 eV, as in HSE06. The band gap in HSE06 is 3.70 eV, and without a phonon or the flip of a spin nothing is absorbed between the two.", "The transition across r²SCAN+U's least direct gap, at the zone-boundary point k = (0.5, 0, 0.5), is forbidden or nearly so: its Kane energy 2|p|²/m is under 0.01 eV. No transition at that point up to 3.0 eV higher has a mean Kane energy of 1 eV.", "The polarisations' onsets lie close together: their spread, from where one reaches 1 per μm to where all do, is 0.01 eV.", "Up to 11 eV, the mean ε₂, smoothed, has peaks of 1.8 at 4.4 eV, 2.0 at 5.2 eV, 1.3 at 6.1 eV and 1.1 at 7.0 eV.", "The remaining notes are on the crystal's structure and ground state.", "The crystal lies 6 meV per atom above another structure of this formula, one from the Materials Project in space group P2_1/c.", "Its opposed Fe moments are equal, as in an antiferromagnet, and it counts as ferrimagnetic only because no symmetry relates their sites."]}, "run_times": {"this_property": ["HSE06 single point with band energies (40 atoms, 16 k-points, bands at 4 k-points, spin-polarised): 1.7 min on 16 vCPUs (AMD EPYC).", "r²SCAN+U single point with independent-particle optics, 2 runs (40 atoms, 98 k-points, spin-polarised): 52 s (1 k-point for the optics, 79 empty bands) and 18 min (125 empty bands) on 16 vCPUs (AMD EPYC).", "Together these used 5.4 vCPU-hours."]}}